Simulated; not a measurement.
{"formula": "Ba6AlSb2", "space_group": "P-62m", "property": "a calculation that gave no result", "of": {"calculation": "magnetocrystalline anisotropy", "settings": {"functional": "r2SCAN", "self-consistent": false}}, "method": {"name": "magnetocrystalline anisotropy, for the crystal as relaxed in r²SCAN+rVV10", "program": "dft"}, "caution": "The crystal's structure or ground state is in some doubt; see the notes after the results.", "structure": {"cell": {"a": 9.116, "c": 5.307}, "sites": [["Ba", "3f", 0.4222, 0, 0], ["Ba", "3g", 0.7451, 0, 0.5], ["Al", "1a", 0, 0, 0], ["Sb", "2d", "1/3", "2/3", 0.5]], "relaxed_in": "r²SCAN+rVV10", "starting_structure": "a calculated one from the Alexandria database"}, "ground_state": {"method": "r²SCAN+rVV10", "program": "dft", "energy_above_hull_meV_per_atom": 28, "magnetic_order": "ferromagnetic", "kind_of_order_is_decided_in_this_method": false}, "notes_on_the_results": {"notes": ["The anisotropy is not settled, since the spins' response to spin–orbit coupling could not be solved.", "The remaining notes are on the crystal's structure and ground state.", "The magnetic order is undecided, since no order with opposed spins was tried. DFT often gives a metal weak moments that the real one lacks, so this one's may not be real."]}, "run_times": {"this_calculation": ["r²SCAN single point with force-theorem magnetic anisotropy, stopped by an error (9 atoms, 112 k-points, spin-polarised): 66 s on 16 vCPUs (AMD EPYC)."]}}